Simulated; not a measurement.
{"defect": "a vacancy of O", "passivant": "2 F", "place": "0.1 Å into the amorphous Al₂O₃ from interface 1, bixbyite In₂O₃(001) under amorphous Al₂O₃", "stack": "amorphous Al₂O₃ on bixbyite In₂O₃(001)", "series": ["the passivants of one O vacancy (at O118, a vacancy of O) in a stack of amorphous Al₂O₃ on bixbyite In₂O₃(001), by the passivant", "2 F at the O vacancy of amorphous Al₂O₃ in a stack of amorphous Al₂O₃ on bixbyite In₂O₃(001), by its depth at interface 1, bixbyite In₂O₃(001) under amorphous Al₂O₃"], "model": "The clean cell has 230 atoms and is 10.2 × 10.2 Å in the plane. It repeats 15 Å of bixbyite In₂O₃ and 12 Å of amorphous Al₂O₃, with no vacuum. The periodic stack has 15 Å of bixbyite In₂O₃(001), at its own lattice, and 12 Å of amorphous Al₂O₃, with two abrupt interfaces and no hydrogen. The glass was melted and quenched between the crystal's faces, with springs to keep the crystal whole, on the learned potential NEP89, and then annealed on the learned potential PET-MAD, while a restraint kept the layers from polarising along the normal. This one was chosen from 8 that r²SCAN relaxed, by their energies, gaps, built-in fields and odd coordinations. r²SCAN aged it by keeping whichever of 140 local disturbances lowered it, and relaxed its atoms and its period. It is one model of many possible local structures. The disorder of so small a cell leaves a built-in field of about 0.5 V/nm in the film, in HSE06, which shifts its levels with depth.", "method": "Plane-wave PAW DFT in our DFT code, with waves that fade out about a cutoff of 510 eV and end at 561, the one k-point (¼, ¼, ¼) and 0.01 eV of Gaussian smearing. The meta-GGA r²SCAN and the screened hybrid HSE06 each relaxed all the atoms, at a fixed lattice. The learned potential PET-MAD, which knows no charge, relaxed 56 starts of the bare defect and 58 with the passivant, and proposed their forms. Rough neutral single points, and then the relaxed states' orbitals, suggested which charges could be stable with the Fermi level between about -0.2 and 4.2 eV on HSE06's scale below. No charge past ±4 was tried, nor past ±2 in a cell that differs from the clean one only by an O atom or an added H. r²SCAN relaxed the likeliest forms, and any that were built by rule, with the charge +2, +1 or 0 when bare and +2, +1, 0, −1 or −2 with the passivant. In each charge that the bare defect or the passivated one held, it also relaxed any new form among the lowest two that another learned potential found from those forms and 32 or more distortions. For the bare and the passivated defect that search had two rounds, whose starts and forms are counted together, repeats included. The second had more and other distortions, and handed up to twice as many forms to r²SCAN. The search also started again from lower forms that other searches of this cell had reached. The bare defect's new moves were then tried in the passivated cell too. After that, each cell was started from the other's stable states, with the passivant taken out or put in as ions. HSE06 relaxed the lowest of them, and further starts. Each charge's lowest state was then solved again with a free spin and a search for lower electronic states. A charge counts only if it stays at the defect, and its periodic images are removed by this study's own solution of Komsa and Pasquarello's model for layered dielectrics. The single points are only of the charges that HSE06 holds. So small a cell can't show a shallow level. A layer's band edges are calculated apart, in the same functional on a k-mesh, and lined up by the potential at its inner atoms. They are the bulk material's, and lack a thin layer's confinement, though a monolayer's are those of the lone sheet. A crystal's have r²SCAN's shift from spin–orbit coupling, which nothing else has, and a glass's lie in the tails of its bands. No energy has vibrations or temperature.", "known_errors": "Against 10 measured activation energies of H₂'s reaction with dangling bonds and of the H's loss, with zero-point terms, HSE06 was 0.35 eV off on average (16% of their size). That missed our marks, but beat predicting no change between like cases. The others' mean misses were: HISS 0.36 eV (17%), r²SCAN 0.39 eV (18%). At the Si and Ge of a channel, its barriers counted from H₂ in the gas were on average 0.33 eV too low (21%), and its energies to free an H atom 0.48 eV too high (18%). Some of the measured barriers count from H₂ dissolved in the oxide, which could move that first error by 0.1 eV (6%) either way. Those are all in Si, SiGe, SiC or SiO₂, and no other material's, passivant's or step's energy was checked. r²SCAN's anharmonic X–H stretches were on average 2.6% from 12 measured ones, some of them on free surfaces. That failed our check, as it did no better between like cases than predicting no change. Against 10 measured levels of dangling bonds at Si and SiC under SiO₂, HSE06 was 0.58 eV off on average (28% of the gap). That failed our check, as it did no better between like cases than predicting no change. On Si its +1/0 levels were on average 0.31 eV too low (28%), and its 0/−1 levels 0.13 eV too high (12%). On SiC those of a C adatom over a second-layer C, which may not be the measured centre, were 2.01 eV too high (62%). Against 46 measured levels of main-group defects in bulk crystals, placed in the middle of such stacks' channels, HSE06 gave a value for 43, and was 0.13 eV off on average (7% of the gap). That missed our marks, but beat predicting no change between like cases. Against 24 measured levels of transition metals placed likewise, HSE06 was 0.18 eV off on average (13% of the gap). That passed our check. Against 9 measured levels in insulators, which are less surely assigned, HSE06 gave a value for 7, and was 0.54 eV off on average (8% of the insulator's calculated gap), mostly too low. That missed our marks, but beat predicting no change between like cases. Against 36 measured valence offsets at insulators, HSE06 was 0.73 eV off on average (36% of their size), mostly too low. That missed our marks, but beat predicting no change between like cases. HSE06's isotropic hyperfine couplings were a median of 22% from 9 measured ones. That missed our marks, but beat predicting no change between like cases. A 4×4 k-mesh moved r²SCAN's formation energies of seven defects by up to 0.03 eV (about 1%) in a stack on Si that is 12 Å wide, and a Si vacancy's by 0.18 eV (about 5%) in one of 11 Å. The search for forms had one round unless the method says two, and it can miss a lower one, above all in a glass. After one round, a harder search put some charge over 0.1 eV lower in r²SCAN in 18 of 70 random defects, by 0.55 eV on average (19% of those formation energies) and up to 1.3. After two, a third round did so in 8 of 50 others, by 0.47 eV on average (23% of those formation energies) and up to 1.0. A state with fewer than two unpaired electrons had our DFT code's light search for lower electronic states, and its standard one lowered none of 180 such states. In 139 defects, VASP's r²SCAN levels on the same structures differed by 0.02 eV on average (0.8% of the first layer's HSE06 gap). In 73 cases drawn at random, a wider search from another seed found a passivated form over 0.1 eV lower in r²SCAN for 21, by up to 3.44 eV (74% of its binding energy). In 69 cases, VASP's r²SCAN binding energy on the same structures differed by 0.03 eV on average (0.5%).", "notes": ["The lone interstitial: In HSE06's charge −1 it brings the new bonds In3–O212, Al128–F231, Al133–O230, Al139–O204, Al155–O221 and Al164–F231. Charge +1 is lower in part of the gap, with holes in a new bond between two of the stack's anions beside the F.", "At a level outside the gap of bixbyite In₂O₃, one of the two charges would in time give its carrier to those bands. It stays at the defect here, since this thin cell's gap is wider or its own atoms hold it.", "Bare: In HSE06's charge +2, +1 and 0 the stack has rebonded well beyond the defect, and an atom over 5 Å away has moved by over 1 Å. Its energy and levels include that rearrangement.", "Bare: No vacancy was annealed. An ionic glass can close up around an ionised one, so charge +2 may reach lower forms, which would raise its levels. In two bulk cells of amorphous IGZO, anneals gained 0.5 to 0.9 eV, though much of that may have been the glass's own ageing.", "Bare: The defect may have further levels in its own layer's wider gap, since a charge whose orbital lies in the bands of bixbyite In₂O₃ can't be kept on it here.", "With the passivant: In r²SCAN charge 0 lies 0.14 eV lower, by its relaxation alone, once the defect has moved to a site nearby, which isn't counted here.", "With the passivant: In HSE06's charge −1 and −2 the stack has rebonded well beyond the defect, and an atom over 5 Å away has moved by over 1 Å. Its energy and levels include that rearrangement.", "With the passivant: The defect may have further levels in its own layer's wider gap, since a charge whose orbital lies in the bands of bixbyite In₂O₃ can't be kept on it here.", "With the passivant: A level within about 1 eV of an edge of amorphous Al₂O₃ may be that of a carrier which the glass traps by itself, beside the defect.", "With the passivant: In charge −1 it lies 1.7 Å into the bixbyite In₂O₃ from interface 1, bixbyite In₂O₃(001) under amorphous Al₂O₃.", "With the passivant: In charge −2 it lies 1.8 Å into the bixbyite In₂O₃ from interface 1, bixbyite In₂O₃(001) under amorphous Al₂O₃.", "Bare: In HSE06's charge +2 and +1 the atoms that have moved or rebonded reach nearly or right across the cell, so that form may need its own periodic images. "], "conventions": "Edges, levels and orbitals count from each functional's own valence edge of bixbyite In₂O₃, where that layer comes nearest to the bare defect, though a lone interstitial inside that layer counts from the edge at its own place. A built-in field makes that edge vary with depth, which moves any energy that changes the charge. A binding energy is what it takes to remove the passivant, and a reaction energy is negative where passivation gives energy off. An energy at an edge or at mid-gap has the Fermi level there in bixbyite In₂O₃, and each defect in its lowest held charge. Atoms keep their numbers in the clean stack, added ones follow those, and z runs across the layers. Each near atom is at its periodic image nearest the defect, so a bond may cross the cell's edge. An IAO charge is an atom's charge in our DFT code's intrinsic atomic orbitals.", "band_edges_eV": {"HSE06": {"bixbyite In₂O₃": {"valence": 0.0, "conduction": 2.6}, "amorphous Al₂O₃": {"valence": -0.17, "conduction": 5.27}}, "HISS": {"bixbyite In₂O₃": {"valence": 0.0, "conduction": 3.55}, "amorphous Al₂O₃": {"valence": -0.25, "conduction": 6.25}}, "TASK": {"bixbyite In₂O₃": {"valence": 0.0, "conduction": 2.67}, "amorphous Al₂O₃": {"valence": -0.13, "conduction": 5.99}}, "r²SCAN": {"bixbyite In₂O₃": {"valence": 0.0, "conduction": 1.67}, "amorphous Al₂O₃": {"valence": -0.05, "conduction": 4.32}}, "G₀W₀ from HSE06, in the bulk crystal, on HSE06's scale, with no like correction to the defect's levels": {"known_error": "G₀W₀'s edges aren't shown to be better than the hybrids'. It has no vertex terms or vibrations, its gap of Si is 1.41 eV, or 26% over the 1.12 measured at room temperature, and a start from r²SCAN made seven crystals' gaps 6 to 15% narrower.", "bixbyite In₂O₃": {"valence": -0.86, "conduction": 2.54}}}, "binding_energy_eV": {"against 2 free F atoms": {"with both in charge 0": {"HSE06": 9.03, "HISS": 9.5, "r²SCAN": 9.61}, "at the valence edge": {"HSE06": 3.24, "HISS": 2.42, "r²SCAN": 5.38}, "at mid-gap": {"HSE06": 5.84, "HISS": 5.97, "r²SCAN": 7.05}, "at the conduction edge": {"HSE06": 8.44, "HISS": 9.39, "r²SCAN": 8.72}}, "against 2 separate atoms of interstitial F, as found at one place 5.2 Å into the amorphous Al₂O₃": {"at the valence edge, with that as the fluoride ion": {"HSE06": 1.4, "r²SCAN": 1.23}, "at mid-gap, with that as the fluoride ion": {"HSE06": 1.4, "r²SCAN": 1.23}, "at the conduction edge, with that as the fluoride ion": {"HSE06": 1.4, "r²SCAN": 1.23}, "at the valence edge, with that in its lowest charge, which in HSE06 is +1": {"HSE06": -1.3, "r²SCAN": 1.23}}}, "reaction_energy_at_mid-gap_eV": {"exchanging atoms with F₂ molecules": {"HSE06": -4.29, "HISS": -4.67, "r²SCAN": -5.34}, "from 2 HF, giving off H₂": {"HSE06": 1.52, "HISS": 1.41, "r²SCAN": 0.29}}, "effect on the gap of bixbyite In₂O₃": {"bare, it has the charge +2 across the gap, as a fixed charge or an ionised donor; with the passivant, it is neutral across the gap": ["HSE06", "r²SCAN"], "bare, it has a deep level in the gap; with the passivant, it is neutral across the gap": ["HISS", "TASK"]}, "lowest_held_charges_as_the_Fermi_level_rises_through_that_gap": {"bare": {"HSE06": ["+2"], "HISS": ["+2", "+1"], "TASK": ["+2", "0"], "r²SCAN": ["+2"]}, "passivated": {"HSE06": ["0"], "HISS": ["0"], "TASK": ["0"], "r²SCAN": ["0"]}}, "charge_transition_levels_eV": {"bare": {"+2/+1": {"HSE06": 2.81, "HISS": 3.42, "TASK": 2.36, "r²SCAN": 2.04}, "+1/0": {"HSE06": 2.97, "HISS": 3.66, "TASK": 2.34, "r²SCAN": 2.19}}, "passivated": {"0/−1, which are never the lowest together in HSE06": {"HSE06": 5.59, "HISS": 6.2, "TASK": 5.65, "r²SCAN": 4.72}, "0/−2": {"HSE06": 4.1, "HISS": 4.67, "TASK": 3.89, "r²SCAN": 3.36}}}, "agreement_of_the_functionals": {"spread_of_the_binding_energy_at_mid-gap": "1.21 eV, or 21% of HSE06's binding energy", "all_give_the_reaction_with_the_elements_one_sign": true}, "bare_at_mid-gap_in_HSE06": [{"charge": "+2", "net_spin_moment_mu_B": 0, "atoms": [{"atom": "Al127", "bonds_angstrom": {"O188": 1.71, "O216": 1.738, "O194": 1.819, "O180": 1.864}, "bond_angles_degrees": [88.4, 100.1, 103.4, 107.1, 123.7, 126.7], "iao_charge": 1.3, "iao_charge_in_the_clean_stack": 1.31}, {"atom": "Al130", "bonds_angstrom": {"O219": 1.75, "O176": 1.765, "O190": 1.773, "O113": 1.784}, "bond_angles_degrees": [96.2, 104.1, 105.0, 113.8, 116.5, 117.6], "iao_charge": 1.33, "iao_charge_in_the_clean_stack": 1.33}, {"atom": "In47", "bonds_angstrom": {"O219": 2.102, "O205": 2.11, "O99": 2.111, "O216": 2.147, "O98": 2.181}, "iao_charge": 1.25, "iao_charge_in_the_clean_stack": 1.26}, {"atom": "In45", "bonds_angstrom": {"O190": 2.069, "O97": 2.074, "O104": 2.075, "O86": 2.083}, "bond_angles_degrees": [81.8, 85.1, 89.3, 101.0, 110.7, 164.1], "iao_charge": 1.29, "iao_charge_in_the_clean_stack": 1.28}, {"atom": "In42", "bonds_angstrom": {"O194": 2.078, "O87": 2.113, "O86": 2.138, "O102": 2.14, "O103": 2.177}, "iao_charge": 1.27, "iao_charge_in_the_clean_stack": 1.26}, {"atom": "O117", "bonds_angstrom": {"Al121": 1.753, "Al156": 1.831, "In46": 2.318}, "bond_angles_degrees": [85.9, 108.9, 154.5], "iao_charge": -0.89, "iao_charge_in_the_clean_stack": -0.89}, {"atom": "O194", "bonds_angstrom": {"Al121": 1.804, "Al127": 1.819, "In42": 2.078}, "bond_angles_degrees": [90.9, 101.1, 136.0], "iao_charge": -0.88, "iao_charge_in_the_clean_stack": -0.85}, {"atom": "O116", "bonds_angstrom": {"Al159": 1.757, "Al160": 1.779, "Al153": 1.864}, "bond_angles_degrees": [92.2, 110.7, 112.7], "iao_charge": -0.89, "iao_charge_in_the_clean_stack": -0.88}], "distances_across_the_defect_angstrom": {"Al130–In45": 3.39, "Al127–In45": 3.49, "Al127–In47": 3.55, "Al130–In47": 3.63, "Al127–Al130": 3.9, "In47–In45": 3.95}, "new_bonds_angstrom": {"In46–O117": 2.32, "O116–Al160": 1.78, "Al127–O180": 1.86, "Al127–O194": 1.82, "Al130–O219": 1.75, "Al133–O230": 1.82, "Al139–O204": 2.03, "Al156–O203": 1.89, "Al164–O221": 1.84}, "broken_bonds_angstrom": {"In42–O117": 2.74, "In45–O194": 2.87, "O116–Al127": 3.64, "Al121–O188": 3.56, "Al128–O204": 2.9, "Al133–O196": 3.07, "Al133–O221": 3.1, "Al156–O180": 3.64, "Al160–O219": 3.3, "Al161–O230": 2.45, "Al164–O203": 2.73}, "largest_move_of_a_host_atom_angstrom": {"within 5 Å": 1.3, "beyond": 1.13}, "included_correction_for_periodic_images_eV": 0.31}], "passivated_in_HSE06": [{"charge": "0", "net_spin_moment_mu_B": 0, "atoms": [{"atom": "F231", "bonds_angstrom": {"Al127": 1.799, "In45": 2.235, "In47": 2.331}, "bond_angles_degrees": [97.1, 123.4, 131.4], "iao_charge": -0.49}, {"atom": "F232", "bonds_angstrom": {"Al127": 1.794, "Al121": 1.883}, "bond_angles_degrees": [101.1], "iao_charge": -0.5}, {"atom": "Al127", "bonds_angstrom": {"F232": 1.794, "F231": 1.799, "O116": 1.828, "O188": 1.863, "O216": 1.871}, "iao_charge": 1.4, "iao_charge_in_the_clean_stack": 1.31}, {"atom": "Al130", "bonds_angstrom": {"O190": 1.786, "O113": 1.802, "O176": 1.848, "O115": 1.932, "O227": 2.008}, "iao_charge": 1.3, "iao_charge_in_the_clean_stack": 1.33}, {"atom": "In47", "bonds_angstrom": {"O205": 2.075, "O98": 2.084, "O219": 2.133, "O99": 2.135, "O216": 2.146, "F231": 2.331}, "iao_charge": 1.28, "iao_charge_in_the_clean_stack": 1.26}, {"atom": "In45", "bonds_angstrom": {"O194": 2.079, "O190": 2.119, "O104": 2.16, "O97": 2.162, "F231": 2.235, "O86": 2.318}, "iao_charge": 1.29, "iao_charge_in_the_clean_stack": 1.28}, {"atom": "Al133", "bonds_angstrom": {"O180": 1.717, "O196": 1.774, "O221": 1.798, "O210": 1.821}, "bond_angles_degrees": [88.2, 94.7, 114.9, 114.9, 117.3, 120.3], "iao_charge": 1.36, "iao_charge_in_the_clean_stack": 1.32}, {"atom": "O165", "bonds_angstrom": {"Al155": 1.752, "Al148": 1.844, "Al150": 1.991}, "bond_angles_degrees": [83.7, 137.9, 138.2], "iao_charge": -0.9, "iao_charge_in_the_clean_stack": -0.86}], "distances_across_the_defect_angstrom": {"Al127–In47": 3.12, "Al127–In45": 3.56, "Al130–In45": 3.79, "In47–In45": 4.16, "Al127–Al130": 4.63, "Al130–In47": 5.21}, "new_bonds_angstrom": {"In45–F231": 2.23, "In47–F231": 2.33, "O115–Al130": 1.93, "Al121–F232": 1.88, "Al127–F231": 1.8, "Al127–F232": 1.79, "Al130–O227": 2.01, "Al140–O216": 1.96}, "broken_bonds_angstrom": {"Al133–O165": 2.91, "Al133–O217": 3.11, "Al150–O196": 2.94}, "largest_move_of_a_host_atom_angstrom": {"within 5 Å": 1.32, "beyond": 0.55}, "included_correction_for_periodic_images_eV": 0.0, "near_atoms_angstrom": {"F231": [0.5, -0.52, -0.39], "Al127": [0.03, 0.55, 0.98], "O216": [0.85, 1.93, 0.02], "F232": [-1.41, 1.55, 0.58], "O188": [-1.24, -0.49, 1.87], "O194": [-2.28, -0.61, -0.52], "In45": [-0.92, -1.91, -1.4], "O116": [1.48, 0.31, 2.07], "In47": [2.2, 0.84, -1.24], "Al121": [-2.8, 0.33, 0.93], "O190": [-0.02, -3.22, 0.0], "O99": [0.99, 1.82, -2.7], "O219": [3.42, -0.42, -0.01], "In44": [-0.25, 3.24, -1.35], "O86": [-1.66, -0.55, -3.12], "In42": [-3.09, 0.64, -1.93], "O104": [0.63, -2.77, -2.63], "O176": [1.59, -2.72, 2.31], "O98": [2.95, -0.45, -2.7], "O205": [3.23, 2.51, -0.57], "Al130": [1.4, -3.87, 0.87], "O180": [-3.24, 1.47, 2.29], "O117": [-3.93, 1.67, -0.13], "O113": [2.93, -3.62, -0.05], "O97": [-2.18, -3.31, -2.47], "O227": [1.26, 4.61, -0.22], "O210": [-1.8, -0.06, 4.46], "O172": [-1.59, 4.54, -0.33], "Al133": [-3.04, 1.18, 3.97], "O115": [0.15, -4.71, 2.06], "Al156": [-4.33, 2.69, 1.34], "Al148": [0.14, 0.77, 5.42], "O196": [-4.4, 0.36, 4.76], "O221": [-3.37, 2.6, 5.03], "Al150": [-0.36, 6.28], "O165": [-1.31, 1.51, 6.29], "Al155": [-1.79, 3.06, 6.95]}}, {"charge": "−1", "net_spin_moment_mu_B": 1, "atoms": [{"atom": "F231", "bonds_angstrom": {"Al151": 2.083, "In45": 2.086, "In48": 2.241}, "bond_angles_degrees": [88.4, 101.1, 112.0], "iao_charge": -0.5}, {"atom": "F232", "bonds_angstrom": {"In40": 2.165, "In33": 2.237, "In30": 2.28, "In25": 2.39}, "bond_angles_degrees": [105.6, 106.8, 107.5, 110.2, 112.9, 113.4], "iao_charge": -0.5}, {"atom": "Al127", "bonds_angstrom": {"O188": 1.718, "O194": 1.776, "O216": 1.778, "O180": 1.853}, "bond_angles_degrees": [86.5, 98.9, 104.0, 110.3, 125.0, 125.3], "iao_charge": 1.29, "iao_charge_in_the_clean_stack": 1.31}, {"atom": "Al130", "bonds_angstrom": {"O190": 1.735, "O176": 1.744, "O113": 1.751, "O219": 1.826}, "bond_angles_degrees": [96.2, 103.1, 108.4, 110.2, 112.0, 125.6], "iao_charge": 1.33, "iao_charge_in_the_clean_stack": 1.33}, {"atom": "In47", "bonds_angstrom": {"O99": 2.122, "O205": 2.131, "O98": 2.156, "O216": 2.178, "O219": 2.403}, "iao_charge": 1.08, "iao_charge_in_the_clean_stack": 1.26}, {"atom": "In45", "bonds_angstrom": {"O104": 2.075, "F231": 2.086, "O86": 2.164, "O190": 2.195, "O97": 2.355}, "iao_charge": 1.08, "iao_charge_in_the_clean_stack": 1.28}, {"atom": "O194", "bonds_angstrom": {"Al127": 1.776, "Al121": 1.823, "In42": 2.033}, "bond_angles_degrees": [96.2, 101.7, 136.9], "iao_charge": -0.89, "iao_charge_in_the_clean_stack": -0.85}, {"atom": "In48", "bonds_angstrom": {"O172": 2.052, "O100": 2.052, "O97": 2.084, "O114": 2.151, "F231": 2.241}, "iao_charge": 1.27, "iao_charge_in_the_clean_stack": 1.26}], "distances_across_the_defect_angstrom": {"In47–In45": 3.32, "Al130–In45": 3.47, "Al127–In47": 3.49, "Al130–In47": 3.55, "Al127–In45": 3.6, "Al127–Al130": 4.14}, "new_bonds_angstrom": {"In25–F232": 2.39, "In30–F232": 2.28, "In33–F232": 2.24, "In40–F232": 2.16, "In45–F231": 2.09, "In46–O117": 2.21, "In48–F231": 2.24, "O116–Al160": 1.89, "Al121–O171": 1.84, "Al127–O180": 1.85, "Al127–O194": 1.78, "Al130–O219": 1.83, "Al133–O230": 1.83, "Al138–O193": 1.95, "Al139–O204": 2.0, "Al151–F231": 2.08, "Al156–O203": 1.9, "Al159–O203": 2.19, "Al164–O221": 1.9}, "broken_bonds_angstrom": {"In45–O194": 3.13, "In48–O193": 3.57, "In48–O206": 3.26, "O116–Al127": 3.43, "Al121–O188": 3.6, "Al128–O204": 2.94, "Al133–O196": 3.21, "Al133–O221": 3.35, "Al143–O203": 3.29, "Al156–O180": 3.51, "Al161–O230": 2.62, "Al164–O171": 2.76}, "largest_move_of_a_host_atom_angstrom": {"within 5 Å": 1.24, "beyond": 1.31}, "hirshfeld_spins": {"In45": 0.28, "In47": 0.19, "O216": 0.07, "O86": 0.06}, "hyperfine_couplings_MHz": [{"atom": "In45", "isotope": "In-115", "isotropic": 2986.8, "principal_values": [2914.4, 2917.3, 3128.8]}, {"atom": "In47", "isotope": "In-115", "isotropic": 1503.2, "principal_values": [1454.8, 1458.9, 1595.9]}, {"atom": "O86", "isotope": "O-17", "isotropic": -75.0, "principal_values": [-93.3, -66.0, -65.7]}, {"atom": "O216", "isotope": "O-17", "isotropic": -52.5, "principal_values": [-75.5, -41.2, -40.9]}], "localised_orbitals": [{"spin": "up", "filling": 1.0, "share_on_the_near_atoms": 0.56, "largest_shares": {"In45": 0.25, "In47": 0.17, "O216": 0.08, "O86": 0.07}}], "included_correction_for_periodic_images_eV": -0.08}, {"charge": "−2", "net_spin_moment_mu_B": 0, "atoms": [{"atom": "F231", "bonds_angstrom": {"Al151": 2.05, "In45": 2.1, "In48": 2.3}, "bond_angles_degrees": [88.4, 103.8, 132.3], "iao_charge": -0.5}, {"atom": "F232", "bonds_angstrom": {"In40": 2.177, "In33": 2.221, "In30": 2.313, "In25": 2.368}, "bond_angles_degrees": [105.4, 106.3, 108.5, 110.7, 111.0, 114.6], "iao_charge": -0.5}, {"atom": "Al127", "bonds_angstrom": {"O188": 1.729, "O194": 1.775, "O216": 1.806, "O180": 1.861}, "bond_angles_degrees": [86.0, 97.4, 106.9, 109.5, 123.9, 125.9], "iao_charge": 1.29, "iao_charge_in_the_clean_stack": 1.31}, {"atom": "Al130", "bonds_angstrom": {"O190": 1.727, "O113": 1.74, "O176": 1.744, "O219": 1.817}, "bond_angles_degrees": [95.9, 99.9, 107.4, 108.8, 116.1, 128.3], "iao_charge": 1.33, "iao_charge_in_the_clean_stack": 1.33}, {"atom": "In47", "bonds_angstrom": {"O205": 2.152, "O98": 2.182, "O216": 2.295, "In45": 2.784}, "iao_charge": 0.92, "iao_charge_in_the_clean_stack": 1.26}, {"atom": "In45", "bonds_angstrom": {"F231": 2.1, "O104": 2.117, "O190": 2.255, "O86": 2.296, "In47": 2.784}, "iao_charge": 0.88, "iao_charge_in_the_clean_stack": 1.28}, {"atom": "O97", "bonds_angstrom": {"In48": 2.017, "In34": 2.069, "In37": 2.084}, "bond_angles_degrees": [106.6, 123.4, 129.6], "iao_charge": -0.85, "iao_charge_in_the_clean_stack": -0.81}, {"atom": "O194", "bonds_angstrom": {"Al127": 1.775, "Al121": 1.843, "In42": 2.047}, "bond_angles_degrees": [96.6, 100.1, 143.2], "iao_charge": -0.89, "iao_charge_in_the_clean_stack": -0.85}], "distances_across_the_defect_angstrom": {"In47–In45": 2.78, "Al130–In45": 3.34, "Al127–In45": 3.4, "Al127–In47": 3.43, "Al130–In47": 3.61, "Al127–Al130": 4.27}, "new_bonds_angstrom": {"In25–F232": 2.37, "In30–F232": 2.31, "In33–F232": 2.22, "In40–F232": 2.18, "In45–In47": 2.78, "In45–F231": 2.1, "In46–O117": 2.24, "In48–F231": 2.3, "O116–Al160": 1.94, "Al121–O171": 1.86, "Al127–O180": 1.86, "Al127–O194": 1.77, "Al130–O219": 1.82, "Al133–O230": 1.83, "Al138–O193": 1.94, "Al140–O216": 2.06, "Al151–F231": 2.05, "Al156–O203": 1.88, "Al159–O203": 2.09, "Al164–O221": 1.92}, "broken_bonds_angstrom": {"In45–O97": 3.16, "In45–O194": 3.02, "In47–O219": 2.62, "In48–O193": 3.56, "In48–O206": 3.16, "O116–Al127": 3.37, "Al121–O188": 3.58, "Al128–O204": 2.94, "Al133–O196": 3.23, "Al133–O221": 3.37, "Al143–O203": 3.36, "Al148–O165": 2.35, "Al156–O180": 3.56, "Al161–O230": 2.67, "Al164–O171": 2.74}, "largest_move_of_a_host_atom_angstrom": {"within 5 Å": 1.19, "beyond": 1.38}, "localised_orbitals": [{"eV": 1.85, "spin": "both", "filling": 1.0, "share_on_the_near_atoms": 0.56, "largest_shares": {"In45": 0.25, "In47": 0.18, "O216": 0.09, "O86": 0.06}}], "included_correction_for_periodic_images_eV": -0.03}], "higher_forms_with_the_passivant": {"charge 0": {"r²SCAN": [{"eV_higher": 0.26, "net_spin_moment_mu_B": 0, "new_bonds_angstrom": {"Al121–F232": 1.95, "Al127–F231": 2.01, "Al127–F232": 1.79, "Al130–F231": 1.8}}, {"eV_higher": 0.32, "net_spin_moment_mu_B": 0, "new_bonds_angstrom": {"In41–O190": 2.5, "In45–F232": 2.11, "In47–F231": 2.26, "In47–F232": 2.12, "O113–Al140": 1.96, "O116–Al160": 1.91, "Al121–O171": 1.91, "Al127–O180": 1.89, "Al127–O194": 1.8, "Al130–O219": 1.74, "Al133–O230": 1.85, "Al139–O204": 2.05, "Al156–O203": 1.94, "Al160–F231": 1.84, "Al164–O221": 1.93}, "broken_bonds_angstrom": {"In41–O113": 2.57, "In47–O219": 3.24, "O116–Al127": 3.37, "Al121–O188": 3.56, "Al128–O204": 2.94, "Al133–O196": 3.08, "Al133–O221": 3.3, "Al156–O180": 3.41, "Al161–O230": 2.37, "Al164–O171": 2.65}}, {"eV_higher": 0.35, "net_spin_moment_mu_B": 0, "new_bonds_angstrom": {"In47–F231": 2.36, "Al127–F232": 1.75, "Al130–F231": 1.76, "Al161–F232": 2.07}}, {"eV_higher": 0.47, "net_spin_moment_mu_B": 0, "new_bonds_angstrom": {"In45–F231": 2.23, "In47–F231": 2.33, "Al121–F232": 1.87, "Al127–F231": 1.81, "Al127–F232": 1.82, "Al128–O165": 2.2, "Al130–O203": 1.9, "Al130–O227": 2.04, "Al140–O216": 2.0, "Al164–O221": 1.92}, "broken_bonds_angstrom": {"Al148–O165": 2.63, "Al164–O203": 3.39}}, {"eV_higher": 0.55, "net_spin_moment_mu_B": 0, "new_bonds_angstrom": {"In45–F232": 2.11, "In47–F232": 2.18, "Al127–F231": 1.8, "Al130–F231": 1.79}}, {"eV_higher": 0.8, "net_spin_moment_mu_B": 0, "new_bonds_angstrom": {"Al127–F231": 1.84, "Al130–F231": 1.88, "Al130–F232": 1.88, "Al153–F232": 1.9}}, {"eV_higher": 0.98, "net_spin_moment_mu_B": 0, "new_bonds_angstrom": {"In45–F231": 2.37, "In47–F231": 2.39, "Al127–F231": 1.8, "Al130–F232": 1.77, "Al134–F232": 1.83}}, {"eV_higher": 1.93, "net_spin_moment_mu_B": 0, "new_bonds_angstrom": {"In45–F231": 2.11, "In47–F231": 2.14, "In48–F232": 2.36, "O116–Al160": 1.85, "Al127–O194": 1.82, "Al127–F231": 2.19, "Al130–O219": 1.89, "Al133–O230": 1.82, "Al139–O204": 2.07, "Al151–F232": 2.0, "Al156–O203": 1.95, "Al164–O221": 1.85}, "broken_bonds_angstrom": {"In42–O117": 2.51, "In45–O194": 2.67, "O116–Al127": 3.35, "Al121–O188": 3.53, "Al128–O204": 2.75, "Al133–O196": 3.11, "Al133–O221": 3.11, "Al156–O180": 3.72, "Al161–O230": 2.53, "Al164–O203": 2.78}}, {"net_spin_moment_mu_B": 0, "new_bonds_angstrom": {"In25–F232": 2.39, "In30–F232": 2.27, "In33–F232": 2.24, "In40–F232": 2.16, "In45–F231": 2.05, "In46–O117": 2.19, "In48–F231": 2.23, "O116–Al160": 1.86, "Al121–O171": 1.83, "Al127–O180": 1.85, "Al127–O194": 1.78, "Al130–O219": 1.83, "Al133–O230": 1.85, "Al138–O193": 2.03, "Al139–O204": 2.02, "Al156–O203": 1.92, "Al164–O221": 1.88}, "broken_bonds_angstrom": {"In42–O117": 2.53, "In43–O113": 2.76, "In45–O194": 3.18, "In48–O193": 3.43, "In48–O206": 3.31, "O116–Al127": 3.44, "Al121–O188": 3.63, "Al128–O204": 2.93, "Al133–O196": 3.18, "Al133–O221": 3.35, "Al143–O203": 3.27, "Al156–O180": 3.53, "Al161–O230": 2.51, "Al164–O171": 2.78}}]}}, "charges_tried_and_not_held_with_the_passivant": {"r²SCAN": {"+2": "a hole lay in the stack's own filled states, wholly or in part", "+1": "the charge or a change of bonds went elsewhere in the stack"}}, "run_times": ["r²SCAN relaxation in our DFT code, 56 runs (229 to 231 atoms): 60 to 1,258 s each on 16 vCPUs (AMD EPYC, Intel Xeon).", "search of the defect's forms with the learned potential PET-MAD, 6 runs (229 to 231 atoms): 260 to 579 s each on 16 vCPUs (AMD EPYC, Intel Xeon).", "r²SCAN single point with a search for lower states in our DFT code, 9 runs (229 to 231 atoms): 95 to 168 s each on 16 vCPUs (AMD EPYC, Intel Xeon).", "r²SCAN rough single points on the proposed forms in our DFT code, 18 runs (229 to 231 atoms): 46 to 177 s each on 16 vCPUs (AMD EPYC, Intel Xeon).", "relaxations with a learned potential, and not DFT, 12 runs (229 to 231 atoms): 5 to 30 s each on one shared H100.", "HSE06 relaxation in our DFT code (230 atoms): 186 s on 16 vCPUs (AMD EPYC).", "HSE06 single point with a search for lower states in our DFT code (230 atoms): 371 s on 32 vCPUs (AMD EPYC).", "HSE06 relaxation in our DFT code, 9 runs (229 to 231 atoms): 12 to 23 s each on one H200.", "HSE06 single point with a search for lower states in our DFT code, 7 runs (229 to 231 atoms): 26 to 65 s each on one H200.", "r²SCAN relaxation in our DFT code, 24 runs (229 to 231 atoms): 11 to 29 s each on one H100.", "r²SCAN single point with a search for lower states in our DFT code, 5 runs (229 to 231 atoms): 11 to 19 s each on one H100.", "HSE06 relaxation in our DFT code, 5 runs (229 to 231 atoms): 12 to 25 s each on one H100.", "HSE06 single point with a search for lower states in our DFT code, 5 runs (229 to 231 atoms): 33 to 65 s each on one H100.", "HISS single point with a search for lower states in our DFT code, 5 runs (229 to 231 atoms): 43 to 72 s each on one H100.", "HISS single point with a search for lower states in our DFT code (230 atoms): 462 s on 32 vCPUs (AMD EPYC).", "TASK single point with a search for lower states in our DFT code, 6 runs (229 to 231 atoms): 10 to 18 s each on one H100.", "TASK single point with a search for lower states in our DFT code (230 atoms): 94 s on 16 vCPUs (AMD EPYC).", "HISS single point with a search for lower states in our DFT code (231 atoms): 40 s on one H200."]}